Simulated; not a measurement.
{"material": "amorphous SiO₂/largely crystalline HfO₂ with an oxide layer of Al", "family": "dipole layers between amorphous silica and largely crystalline hafnia", "design": {"dopant": "Al", "codopant": null, "share": 50}, "added_cations_1e14_per_cm2": {"Al": 7.26}, "method": "Learned potentials made this structure. NEP89 quenched the two films, and PET-MAD relaxed them, and then, with every mass set to 25 u, melted the middle of the stack at 5000 K, held it at 3200 K for 4.5 ps, cooled it to 1400 K in 9 ps and then to 100 K, and relaxed it. r²SCAN at 500 eV (PAW, Γ point, dipole correction) then relaxed it for up to 12 steps, towards 0.12 eV/Å. Atoms tagged 0 stayed where the potentials put them, and those tagged 2 moved as one body. The undoped stacks' and crystalline oxides' values were calculated beforehand in the DFT code, with the same PAW files. A threshold shift is the vacuum step of a blank, which is the same stack with a layer of HfO₂, less this stack's.", "check_against_measurements": "This method missed its check: for six elements, differences between mean shifts were 0.32 V off, where 0.25 was allowed and predicting no change gives 0.44. That supports a large change's direction, and not its size. The other quantities are unchecked. Measured with Al alone, in other stacks: +40 mV for each 10¹⁴/cm² (Suarez-Segovia et al., IEEE Electron Device Letters), and +0.12 V for 0.56 nm of its oxide (Zheng et al., IEEE Transactions on Electron Devices, 2022).", "limits": "There is no silicon channel, gate metal or fixed charge, and the layer was put at the interface by hand. The potentials have no explicit long-range electrostatics. PET-MAD's energies favour large dipoles more than r²SCAN's do, so it probably exaggerates differences between layers. The slab's free faces can set its gap. The melt's height is fixed by an assumed volume for each oxide, which the added thickness mostly repeats.", "note": "This is one small glass. Its step scatters from glass to glass by 0.6 to 1.2 V, depending on the layer, so only the mean of many is a prediction. A state's shares are as the DFT code divides it among the atoms, and another division would give other shares.", "zero_of_the_shifts": "The blank only adds HfO₂ to HfO₂, which should shift nothing, yet its vacuum step lies 0.26 ± 0.05 V from that of the stack with no layer, for an unknown cause. So the zero of these shifts is unsure by about that much, and those from the blank were mostly more negative than the measured ones.", "threshold_shift_of_all_cells_V": {"mean": 0.183, "standard_error": 0.08, "cells": 128, "mean_from_the_stack_with_no_layer": 0.448}, "r2SCAN": {"vacuum_step_hafnia_less_silica_eV": -1.933, "slab_gap_eV": 3.882, "highest_filled_state_shares": {"O": 0.94, "Si": 0.0, "Hf": 0.01, "Al": 0.04}, "lowest_empty_state_shares": {"O": 0.4, "Si": 0.0, "Hf": 0.59, "Al": 0.0}, "threshold_shift_V": 0.831, "largest_force_left_eV_per_angstrom": 0.104, "dopants": {"Al": {"effective_coordination_number": 4.15, "oxygen_bond_angstrom": 1.794, "share_of_its_oxygens_on_Si": 0.19, "share_of_its_oxygens_on_Hf": 0.81}}, "Si_O_Si_bridges": 44, "oxygens_on_one_Si": 8, "O_O_bonds": 0}, "structure_from_the_learned_potentials": {"cell_angstrom": [10.5, 10.5, 28.0], "elements": "O Si O Si O O Si Si O Si O Si O O O O Si O O O O Si Si O O O Si O O O O O Si O O O O Si O O O O Si O O Si Si Si O O O Si O O Si O O O O O O Si Si O O O O O Si Si Si Si O O O O O Hf O Hf O Hf O O O O Hf O O O Hf O O O Hf Hf O O O O O Hf O O O Hf O O O O O Hf Hf Hf Hf Hf Hf O O Hf O O O O Hf Hf O Hf O O Hf O Hf O O O O Hf Hf Hf O O O O O Al Al O O O O O Al O O Al Al O O O O Al Al Al", "tags": "11000111100000111010100001100110101010001001010000001100100111111111110012121112111122121221121111122122122212211212212221221212222211112212121111111111111111111111", "positions_angstrom": [[1.376, 7.061, 14.7], [6.979, 2.129, 10.975], [5.775, 4.204, 5.298], [0.482, 7.724, 5.941], [7.397, 4.171, 7.308], [2.652, 3.636, 9.69], [5.632, 10.097, 10.871], [2.959, 6.666, 14.266], [6.883, 3.407, 11.961], [7.151, 4.893, 5.861], [1.87, 5.605, 8.177], [2.647, 4.184, 8.187], [4.549, 8.046, 6.199], [10.038, 4.964, 7.173], [6.999, 2.562, 9.405], [6.945, 5.294, 10.272], [6.37, 6.619, 9.581], [0.224, 9.252, 5.397], [7.633, 7.622, 9.401], [6.677, 8.81, 7.312], [5.71, 1.178, 11.273], [1.114, 0.074, 5.85], [10.056, 5.0, 5.542], [2.691, 8.866, 8.102], [0.391, 0.531, 7.218], [1.217, 5.144, 11.503], [2.529, 4.193, 11.208], [0.072, 7.45, 7.517], [1.223, 1.496, 5.068], [10.09, 5.797, 9.626], [4.262, 9.75, 10.055], [8.544, 4.627, 5.037], [2.886, 8.972, 9.717], [0.797, 4.043, 5.061], [0.537, 1.074, 11.872], [3.434, 2.932, 5.353], [6.818, 10.03, 9.728], [5.918, 7.465, 6.83], [4.088, 4.281, 7.452], [10.306, 6.548, 5.059], [3.568, 7.343, 12.798], [8.363, 1.619, 7.403], [0.286, 5.98, 8.197], [10.169, 3.278, 10.668], [2.669, 10.062, 5.903], [7.367, 4.948, 11.811], [9.507, 0.617, 8.025], [7.537, 9.067, 8.658], [5.611, 6.534, 8.123], [2.092, 7.518, 5.889], [8.942, 9.605, 8.13], [4.738, 3.371, 6.255], [8.392, 1.438, 11.423], [10.022, 1.038, 9.47], [7.131, 2.637, 7.792], [1.788, 3.089, 7.315], [8.989, 5.185, 11.924], [5.706, 2.26, 7.026], [6.842, 6.506, 5.893], [6.731, 5.746, 13.036], [2.616, 0.336, 13.106], [9.892, 1.709, 10.896], [3.868, 6.767, 11.272], [5.315, 7.17, 10.687], [3.813, 5.174, 11.36], [2.827, 7.436, 10.253], [5.81, 9.228, 12.198], [1.76, 9.692, 10.655], [1.419, 10.189, 12.161], [10.224, 4.868, 10.944], [1.808, 2.898, 5.677], [3.081, 8.616, 6.537], [2.187, 9.699, 15.755], [2.069, 9.147, 22.959], [1.929, 2.875, 18.925], [5.569, 9.145, 22.955], [2.203, 5.869, 19.343], [0.28, 1.778, 18.759], [7.182, 8.599, 17.458], [3.82, 2.747, 22.521], [1.878, 8.217, 18.32], [3.617, 1.931, 18.842], [10.351, 2.936, 16.964], [3.989, 3.853, 16.875], [3.822, 4.217, 21.13], [7.322, 4.216, 21.139], [4.347, 3.762, 14.966], [2.078, 6.704, 22.903], [9.022, 2.94, 19.092], [0.319, 4.22, 21.142], [7.319, 2.743, 22.525], [0.147, 5.839, 17.168], [6.812, 0.462, 17.332], [9.069, 6.703, 22.91], [5.776, 4.412, 17.552], [0.504, 6.876, 18.861], [3.53, 0.868, 17.137], [5.725, 8.107, 19.377], [2.128, 0.299, 19.202], [2.073, 3.896, 22.951], [7.324, 1.49, 20.939], [3.842, 7.244, 18.951], [3.828, 6.745, 20.945], [0.312, 1.494, 20.944], [2.996, 2.318, 14.667], [5.572, 5.334, 21.427], [0.317, 9.465, 21.145], [7.322, 6.743, 20.948], [5.519, 2.893, 18.915], [3.818, 9.465, 21.138], [9.068, 3.894, 22.959], [9.108, 4.412, 17.582], [3.716, 0.523, 15.142], [3.821, 7.996, 22.532], [5.494, 8.278, 13.958], [0.319, 7.998, 22.538], [9.07, 5.335, 21.435], [9.352, 8.174, 18.625], [5.571, 1.451, 22.891], [7.32, 7.995, 22.535], [3.818, 1.49, 20.939], [8.907, 0.326, 19.095], [7.322, 9.462, 21.14], [5.571, 6.701, 22.904], [8.883, 9.717, 17.255], [0.318, 2.747, 22.529], [10.015, 8.411, 15.843], [5.57, 0.079, 21.422], [0.322, 6.746, 20.953], [9.068, 9.146, 22.963], [2.068, 0.082, 21.428], [5.567, 3.893, 22.952], [7.533, 7.179, 18.871], [3.072, 5.09, 14.186], [6.012, 4.868, 15.489], [9.201, 5.624, 19.324], [2.068, 1.455, 22.896], [9.068, 0.083, 21.428], [7.259, 1.751, 18.894], [2.073, 5.336, 21.429], [5.555, 0.349, 19.376], [9.066, 1.452, 22.902], [8.945, 5.503, 15.291], [7.404, 3.022, 17.07], [0.659, 9.184, 13.145], [0.935, 8.866, 14.834], [7.294, 5.89, 14.734], [4.045, 7.385, 15.184], [4.128, 8.937, 17.74], [0.417, 1.829, 14.341], [5.529, 2.019, 15.147], [2.54, 2.985, 12.191], [5.754, 9.521, 18.163], [8.611, 0.843, 15.685], [5.179, 5.671, 18.996], [2.506, 9.786, 17.631], [10.219, 1.594, 15.829], [7.426, 5.673, 17.571], [0.219, 0.414, 17.168], [7.042, 7.602, 14.825], [5.291, 9.923, 14.92], [1.802, 2.0, 13.371], [7.012, 1.568, 15.945], [10.264, 6.61, 15.626]]}, "structure_after_r2SCAN": {"cell_angstrom": [10.5, 10.5, 28.0], "elements": "O Si O Si O O Si Si O Si O Si O O O O Si O O O O Si Si O O O Si O O O O O Si O O O O Si O O O O Si O O Si Si Si O O O Si O O Si O O O O O O Si Si O O O O O Si Si Si Si O O O O O Hf O Hf O Hf O O O O Hf O O O Hf O O O Hf Hf O O O O O Hf O O O Hf O O O O O Hf Hf Hf Hf Hf Hf O O Hf O O O O Hf Hf O Hf O O Hf O Hf O O O O Hf Hf Hf O O O O O Al Al O O O O O Al O O Al Al O O O O Al Al Al", "tags": "11000111100000111010100001100110101010001001010000001100100111111111110012121112111122121221121111122122122212211212212221221212222211112212121111111111111111111111", "positions_angstrom": [[1.438, 7.31, 14.662], [6.993, 2.19, 10.977], [5.775, 4.204, 5.298], [0.482, 7.724, 5.941], [7.397, 4.171, 7.308], [2.685, 3.674, 9.696], [5.65, 10.164, 10.836], [3.009, 6.856, 14.278], [6.885, 3.468, 11.962], [7.151, 4.893, 5.861], [1.87, 5.605, 8.177], [2.647, 4.184, 8.187], [4.549, 8.046, 6.199], [10.038, 4.964, 7.173], [7.018, 2.599, 9.405], [6.957, 5.319, 10.263], [6.381, 6.64, 9.572], [0.224, 9.252, 5.397], [7.651, 7.628, 9.391], [6.677, 8.81, 7.312], [5.723, 1.239, 11.252], [1.114, 0.074, 5.85], [10.056, 5.0, 5.542], [2.691, 8.866, 8.102], [0.391, 0.531, 7.218], [1.226, 5.148, 11.513], [2.582, 4.279, 11.192], [0.072, 7.45, 7.517], [1.223, 1.496, 5.068], [10.104, 5.855, 9.634], [4.29, 9.812, 10.015], [8.544, 4.627, 5.037], [2.904, 9.048, 9.7], [0.797, 4.043, 5.061], [0.587, 1.228, 11.821], [3.434, 2.932, 5.353], [6.843, 10.059, 9.716], [5.918, 7.465, 6.83], [4.088, 4.281, 7.452], [10.306, 6.548, 5.059], [3.653, 7.473, 12.812], [8.363, 1.619, 7.403], [0.286, 5.98, 8.197], [10.148, 3.34, 10.554], [2.669, 10.062, 5.903], [7.392, 4.997, 11.799], [9.507, 0.617, 8.025], [7.537, 9.067, 8.658], [5.611, 6.534, 8.123], [2.092, 7.518, 5.889], [8.942, 9.605, 8.13], [4.738, 3.371, 6.255], [8.411, 1.516, 11.439], [10.003, 1.038, 9.474], [7.131, 2.637, 7.792], [1.788, 3.089, 7.315], [9.015, 5.202, 11.93], [5.706, 2.26, 7.026], [6.842, 6.506, 5.893], [6.775, 5.843, 12.999], [2.657, 0.508, 13.066], [9.894, 1.784, 10.86], [3.914, 6.88, 11.281], [5.353, 7.249, 10.668], [3.832, 5.292, 11.354], [2.835, 7.539, 10.302], [5.822, 9.31, 12.172], [1.802, 9.829, 10.611], [1.469, 10.357, 12.102], [10.238, 4.904, 10.93], [1.808, 2.898, 5.677], [3.081, 8.616, 6.537], [2.263, 9.981, 15.677], [2.163, 9.65, 22.852], [2.029, 3.329, 18.823], [5.663, 9.648, 22.848], [2.296, 6.33, 19.238], [0.417, 2.203, 18.657], [7.275, 9.022, 17.343], [3.914, 3.25, 22.414], [1.926, 8.677, 18.259], [3.741, 2.422, 18.67], [10.445, 3.302, 16.863], [4.108, 3.957, 16.939], [3.916, 4.72, 21.023], [7.415, 4.719, 21.032], [4.365, 3.939, 14.989], [2.172, 7.207, 22.796], [9.128, 3.375, 19.004], [0.413, 4.723, 21.035], [7.413, 3.246, 22.418], [0.23, 6.205, 17.083], [6.853, 0.876, 17.236], [9.163, 7.206, 22.803], [5.866, 4.803, 17.508], [0.58, 7.298, 18.754], [3.576, 1.244, 17.034], [5.814, 8.558, 19.263], [2.196, 0.781, 19.112], [2.167, 4.398, 22.844], [7.417, 1.994, 20.832], [3.916, 7.717, 18.842], [3.922, 7.248, 20.838], [0.406, 1.997, 20.837], [3.02, 2.511, 14.66], [5.666, 5.837, 21.32], [0.411, 9.968, 21.038], [7.416, 7.246, 20.841], [5.687, 3.362, 18.93], [3.912, 9.968, 21.031], [9.161, 4.397, 22.852], [9.204, 4.797, 17.49], [3.81, 0.733, 15.077], [3.915, 8.499, 22.424], [5.534, 8.463, 13.962], [0.413, 8.502, 22.431], [9.163, 5.838, 21.328], [9.43, 8.593, 18.542], [5.664, 1.954, 22.784], [7.413, 8.498, 22.428], [3.912, 1.993, 20.832], [9.012, 0.761, 18.974], [7.415, 9.966, 21.033], [5.665, 7.204, 22.797], [8.995, 10.1, 17.174], [0.412, 3.25, 22.422], [10.088, 8.71, 15.768], [5.664, 0.582, 21.315], [0.415, 7.249, 20.846], [9.161, 9.649, 22.856], [2.162, 0.585, 21.32], [5.661, 4.396, 22.844], [7.602, 7.596, 18.749], [3.092, 5.277, 14.232], [6.002, 5.134, 15.446], [9.28, 6.075, 19.223], [2.162, 1.958, 22.788], [9.162, 0.586, 21.321], [7.371, 2.17, 18.784], [2.166, 5.839, 21.322], [5.641, 0.801, 19.267], [9.159, 1.955, 22.795], [9.007, 5.752, 15.236], [7.489, 3.399, 16.961], [0.704, 9.367, 13.093], [1.024, 9.122, 14.778], [7.341, 6.076, 14.67], [4.084, 7.581, 15.212], [4.183, 9.398, 17.656], [0.419, 2.222, 14.207], [5.613, 2.275, 15.018], [2.714, 3.084, 12.177], [5.832, 9.962, 18.054], [8.72, 1.205, 15.642], [5.248, 6.14, 18.858], [2.523, 10.239, 17.561], [10.33, 1.955, 15.739], [7.511, 6.053, 17.476], [0.385, 0.778, 17.069], [7.11, 7.782, 14.76], [5.389, 10.128, 14.89], [1.862, 2.18, 13.328], [7.11, 1.931, 15.844], [10.304, 6.906, 15.53]]}, "run_times": ["melt and quench of 2 cells with the learned potential PET-MAD, 64 runs (164 atoms): 2,243 to 5,578 s each on 4 vCPUs (AMD EPYC, Intel Xeon).", "r²SCAN relaxation, 128 runs (164 atoms): 92 to 671 s each on 16 vCPUs (AMD EPYC, Intel Xeon).", "HSE06 single point, 4 runs (164 atoms): 344 to 856 s each on 16 vCPUs (AMD EPYC, Intel Xeon)."]}